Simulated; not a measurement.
{"material": "TaS₂ on AlGaN₂(0001)", "family": "contacts to nitride semiconductors", "design": {"semiconductor": "AlGaN2", "face": "(0001)", "contact": "TaS2"}, "name": "TaS₂ on AlGaN₂(0001)", "semiconductor": "AlGaN2", "semiconductor_face": "(0001)", "contact": "TaS2", "contact_structure": "relaxed from COD 9007815", "contact_space_group": "P6_3/mmc", "spin": "none, so any magnetic order is left out", "terminating_element": null, "segregated_element": null, "method": "Periodic cells of alternating semiconductor and contact, each with two interfaces and its own orientation of the contact, which takes the strain. The learned potential PET-MAD chose each cell's endings and arrangement. Our DFT code then relaxed all but the semiconductor's middle in r²SCAN (with that build's own PAW datasets, at 510 eV). That build's own runs of the bulk crystals set its energies and levels against tables of the crystals' lattices, energies of formation and HSE06 band edges. Those tables and the comparison with measurements were made beforehand, with older builds of our DFT code. A barrier joins r²SCAN's Fermi level to the bulk's HSE06 band edges through the electrostatic potential in that middle, with spin–orbit coupling in the valence edge. It is the named face's, and the interface energy is the mean of that face's and the opposite one's. The interface energy is against the bulk semiconductor and the strained contact, whose strain energy is the learned potential's, at the chemical potentials given, which are in the middle of any range that is left free, and against the pure element for any added atoms. That with no reservoir has each cell at the potentials that favour it least, of those that the two crystals allow with the difference between the two mixed elements held as given. A relaxation has settled once its forces are under 0.12 eV/Å and the next step promises under 0.03 eV, or once they are under 0.35 eV/Å and two steps have gained under 0.03 eV.", "check_against_measurements": {"summary": "This method failed its comparison with measurements on such contacts. Against published electron barriers of 13 contacts on GaN and AlN, it was 1.16 eV off (root mean square), though studies of n-type and p-type layers differ by more than that among themselves. Within one study, the difference between two contacts was 1.00 eV off, which is worse than the 0.42 eV of predicting none. AlGaN₂, BN, most compounds and interface energies are unchecked. That comparison came before the search was made to favour stoichiometric faces, and a rerun of most of its cases was still worse than predicting none. The calculated gaps of GaN and AlN are 3.15 and 5.61 eV, against a measured 3.43 (Liu et al., MRS Proceedings) and 6.02 (Physical Review B 82, 075208, 2010). So these values are this method's, and aren't known to be a real contact's.", "properties": {}}, "notes": ["with one cell, the barrier is that of the arrangement found, and another search could give a different one", "across this face the ordered alloy is a stack of pure planes, and each face is tried with only three of its four endings, so which parent compound's layer the contact meets, and a surplus of up to a plane, needn't be a preference", "on this polar face the barrier is rough, as the potential's slope in the semiconductor's middle is followed in a straight line to the face", "every interface is clean and at 0 K; the search lets the outer 3 to 4 Å of each crystal mix, which for a reactive metal can take up most or all of the contact, as that may be only 11 Å thick", "the search is short and can miss the lowest arrangement, and the barriers have no image lowering or band bending", "the k-mesh is shifted to leave out the zone's centre, so states at a band's very edge aren't sampled; a negative barrier means that the Fermi level lies in the band, and its size is rough", "VASP supplied the band edges' small steps from the k-mesh to the true extrema, and the spin–orbit shift", "the two mixed elements' chemical potentials differ as the energies of formation of AlN and GaN do, or as nearly as the contact allows", "in choosing the cells, any more or less N than a stoichiometric face has was priced at whichever end of the semiconductor's range of chemical potentials favours it least", "AlGaN₂ is an ordered crystal, which stands for the alloy with equal parts", "the search could add or remove outer atoms, so the element that meets the contact needn't be the one that usually ends this face"], "electron_barrier_eV": 0.42, "hole_barrier_eV": 3.77, "hse06_band_gap_eV": 4.18, "interface_energy_J_per_m2": 0.77, "interface_energy_with_no_reservoir_J_per_m2": 1.33, "values_are": "means over the cells", "cells_without_a_result": 0, "barrier_standard_error_eV": 0.27, "barrier_standard_error_is": "from the 0.27 eV by which such a contact's cells usually scatter", "chemical_potentials_against_the_elements_eV": {"Al": -2.6, "Ga": -0.65, "N": -0.65, "Ta": -1.79, "S": -0.89}, "cells": [{"contact_face": "(0001)", "contact_strains_percent": [-5.7, -5.7], "area_angstrom2": 25.7, "formula": "Al12Ga15N27S18Ta10", "electron_barrier_eV": 0.42, "hole_barrier_eV": 3.77, "interface_energy_J_per_m2": 0.77, "rough_electron_barrier_at_the_opposite_face_eV": 1.01, "k_mesh": [6, 6, 1], "largest_force_eV_per_angstrom": 0.02, "relaxation_settled": true, "thickest_mixed_layer_angstrom": 0.0, "contact_atoms": 28, "contact_atoms_over_3.6_angstrom_from_the_semiconductors": 21, "structure_from_the_learned_potential": {"lattice_angstrom": [[-0.0, 5.448, 0.0], [-4.718, -2.724, 0.0], [-1.564, -2.689, 42.592]], "species": ["Ta", "Ta", "Ta", "S", "S", "S", "Ta", "N", "N", "N", "Ga", "Ga", "Ga", "N", "N", "N", "Al", "Al", "Al", "N", "N", "N", "Ga", "Ga", "Ga", "N", "N", "N", "Al", "Al", "Al", "N", "N", "N", "Ga", "Ga", "Ga", "N", "N", "N", "Al", "Al", "Al", "N", "N", "N", "Ga", "Ga", "Ga", "N", "N", "N", "Al", "Al", "Al", "N", "N", "N", "Ga", "Ga", "Ga", "S", "S", "S", "Ta", "Ta", "Ta", "S", "S", "S", "S", "S", "S", "Ta", "Ta", "Ta", "S", "S", "S", "S", "S", "S"], "cartesian_positions_angstrom": [[-0.001, 3.631, -15.099], [-1.574, 0.906, -15.1], [-3.147, -1.817, -15.079], [-3.144, 1.768, -13.42], [-0.042, 1.839, -13.423], [-1.533, -0.884, -13.421], [-3.148, 3.63, -11.848], [-4.618, -2.666, -10.573], [-1.676, 2.781, -10.574], [-3.146, -0.118, -10.573], [-1.464, -0.846, -9.84], [-0.11, 1.879, -9.839], [-3.146, 1.688, -9.838], [-1.554, 4.55, -7.914], [-0.018, 1.826, -7.914], [-3.145, 1.794, -7.913], [-4.71, -2.72, -7.303], [-3.145, -0.01, -7.303], [-1.58, 2.728, -7.303], [-3.146, -0.004, -5.438], [0.002, 0.002, -5.438], [-1.577, 2.726, -5.438], [-4.72, -0.906, -4.746], [-1.572, 4.542, -4.746], [-3.146, 1.815, -4.746], [-4.718, -0.908, -2.798], [-1.573, 4.54, -2.798], [-3.145, 1.816, -2.798], [-3.145, 0.0, -2.226], [0.0, 0.0, -2.226], [-1.573, 2.724, -2.226], [-3.145, 0.0, -0.334], [0.0, 0.0, -0.334], [-1.573, 2.724, -0.334], [-4.718, -0.908, 0.334], [-1.573, 4.54, 0.334], [-3.145, 1.816, 0.334], [-4.718, -0.908, 2.3], [-1.573, 4.54, 2.3], [-3.145, 1.816, 2.3], [-3.145, 0.0, 2.872], [0.0, 0.0, 2.872], [-1.573, 2.724, 2.872], [-3.147, 0.001, 4.781], [-0.001, 0.001, 4.781], [-1.574, 2.725, 4.781], [-4.719, -0.907, 5.413], [-1.574, 4.541, 5.413], [-3.146, 1.817, 5.413], [0.0, 1.816, 7.408], [-1.572, -0.908, 7.408], [-3.145, 1.816, 7.408], [-1.572, 2.725, 7.934], [0.0, 0.001, 7.934], [-3.145, 0.001, 7.934], [-4.719, -2.722, 9.863], [-3.146, 0.002, 9.863], [-1.574, 2.726, 9.863], [-4.719, -0.906, 10.472], [-1.574, -0.906, 10.472], [-3.147, 1.818, 10.472], [-0.003, 1.823, 12.788], [-3.148, 1.823, 12.788], [-1.575, -0.901, 12.788], [-3.15, -1.809, 14.41], [-1.578, 0.915, 14.41], [-0.005, 3.639, 14.41], [-3.15, 1.823, 16.023], [-0.005, 1.823, 16.023], [-1.577, -0.901, 16.023], [-1.573, 2.748, 19.351], [-3.146, 0.024, 19.351], [-4.719, -2.7, 19.351], [-3.146, -1.792, 20.966], [-4.719, 0.932, 20.966], [-1.573, 0.932, 20.966], [-1.571, 2.75, 22.582], [-3.144, 0.026, 22.582], [-4.717, -2.698, 22.582], [-3.149, 1.844, 25.892], [-4.711, -0.861, 25.892], [-1.555, -0.88, 25.893]]}, "structure_relaxed_in_r2scan": {"lattice_angstrom": [[0.0, 5.448, 0.0], [-4.718, -2.724, 0.0], [-1.57, -2.689, 42.493]], "species": ["Ta", "Ta", "Ta", "S", "S", "S", "Ta", "N", "N", "N", "Ga", "Ga", "Ga", "N", "N", "N", "Al", "Al", "Al", "N", "N", "N", "Ga", "Ga", "Ga", "N", "N", "N", "Al", "Al", "Al", "N", "N", "N", "Ga", "Ga", "Ga", "N", "N", "N", "Al", "Al", "Al", "N", "N", "N", "Ga", "Ga", "Ga", "N", "N", "N", "Al", "Al", "Al", "N", "N", "N", "Ga", "Ga", "Ga", "S", "S", "S", "Ta", "Ta", "Ta", "S", "S", "S", "S", "S", "S", "Ta", "Ta", "Ta", "S", "S", "S", "S", "S", "S"], "cartesian_positions_angstrom": [[-0.001, 3.632, -15.116], [-1.574, 0.908, -15.116], [-3.146, -1.816, -15.103], [-3.146, 1.786, -13.436], [-0.026, 1.83, -13.436], [-1.548, -0.894, -13.437], [-3.147, 3.632, -11.91], [-4.624, -2.67, -10.528], [-1.668, 2.778, -10.527], [-3.146, -0.109, -10.528], [-1.477, -0.853, -9.853], [-0.096, 1.871, -9.852], [-3.145, 1.705, -9.853], [-1.557, 4.549, -7.884], [-0.016, 1.825, -7.884], [-3.146, 1.797, -7.884], [-4.711, -2.72, -7.32], [-3.146, -0.008, -7.32], [-1.58, 2.728, -7.32], [-3.146, -0.005, -5.422], [0.004, 0.002, -5.422], [-1.577, 2.726, -5.422], [-4.72, -0.907, -4.763], [-1.571, 4.541, -4.763], [-3.146, 1.813, -4.763], [-4.718, -0.908, -2.798], [-1.573, 4.54, -2.798], [-3.145, 1.816, -2.798], [-3.145, 0.0, -2.226], [0.0, 0.0, -2.226], [-1.573, 2.724, -2.226], [-3.145, 0.0, -0.334], [0.0, 0.0, -0.334], [-1.573, 2.724, -0.334], [-4.718, -0.908, 0.334], [-1.573, 4.54, 0.334], [-3.145, 1.816, 0.334], [-4.718, -0.908, 2.3], [-1.573, 4.54, 2.3], [-3.145, 1.816, 2.3], [-3.145, 0.0, 2.872], [0.0, 0.0, 2.872], [-1.573, 2.724, 2.872], [-3.146, 0.001, 4.77], [-0.0, 0.001, 4.77], [-1.573, 2.725, 4.77], [-4.718, -0.907, 5.43], [-1.573, 4.541, 5.43], [-3.146, 1.817, 5.43], [-0.001, 1.818, 7.397], [-1.574, -0.906, 7.397], [-3.146, 1.818, 7.397], [-1.573, 2.726, 7.968], [-0.001, 0.002, 7.968], [-3.146, 0.002, 7.968], [-4.719, -2.722, 9.869], [-3.146, 0.002, 9.869], [-1.574, 2.726, 9.869], [-4.719, -0.906, 10.529], [-1.574, -0.906, 10.529], [-3.146, 1.818, 10.529], [0.003, 1.817, 12.813], [-3.142, 1.817, 12.813], [-1.57, -0.907, 12.813], [-3.142, -1.815, 14.443], [-1.57, 0.909, 14.443], [0.003, 3.633, 14.443], [-3.143, 1.818, 16.056], [0.002, 1.818, 16.056], [-1.571, -0.906, 16.056], [-1.565, 2.743, 19.279], [-3.138, 0.019, 19.279], [-4.71, -2.705, 19.279], [-3.129, -1.801, 20.892], [-4.702, 0.923, 20.893], [-1.556, 0.922, 20.892], [-1.565, 2.743, 22.508], [-3.137, 0.019, 22.508], [-4.71, -2.705, 22.508], [-3.144, 1.85, 25.766], [-4.716, -0.872, 25.766], [-1.57, -0.874, 25.766]]}}], "notes_on_the_results": {"notes": ["the search could add or remove atoms at the chemical potentials given, as if from a reservoir, and the interface energy includes what that gained; had the two crystals been their only source, with pure elements left over or the alloy's proportions shifted, the same cells would give 1.33 J/m², or less if those elements reacted in turn"]}, "run_times": ["structure search with the learned potential PET-MAD, 2 runs (82 to 179 atoms): 321 to 615 s each on 16 vCPUs (Intel Xeon).", "r²SCAN relaxation of a contact's cell in our DFT code (82 atoms): 377 s on 16 vCPUs (Intel Xeon).", "r²SCAN single point of a contact's cell in our DFT code (82 atoms): 162 s on 16 vCPUs (Intel Xeon).", "r²SCAN single point of the bulk semiconductor in our DFT code (4 atoms): 4 s on 16 vCPUs (AMD EPYC).", "r²SCAN single points of the bulk references in our DFT code, 4 runs (1 to 32 atoms): 5 to 17 s each on 8 vCPUs (AMD EPYC, Intel Xeon).", "r²SCAN single points of the bulk references in our DFT code, 3 runs (1 to 4 atoms): 4 to 7 s each on 16 vCPUs (AMD EPYC)."]}